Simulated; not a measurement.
{"formula": "TbFeO3", "space_group": "Pnma", "property": "relaxed structure and ground state", "method": {"name": "r²SCAN+D4", "program": "our DFT code", "in_general": "The crystal is relaxed with density functional theory in our DFT code, a plane-wave PAW code, using r²SCAN+D4, with spin. That is r²SCAN, a meta-GGA functional, with the D4 correction for dispersion forces. DFT starts from a learned potential's guess (PET-MAD or PET-OMat) where that lies near the starting structure, and from the starting structure too where the guess goes far. A few collinear magnetic orders are tried wherever a moment survives, and the relaxation keeps the starting symmetry unless such an order lowers it. All this is at 0 K, for perfectly ordered crystals, without zero-point energy, spin–orbit coupling or a Hubbard U. D4 adds an attraction between pairs of atoms, whose strength goes by their elements, their numbers of neighbours and their estimated charges, and a term for triples. For many elements the pairs' strength can change abruptly with the number of neighbours, which put steps of up to 40 meV per atom in the energies of their measured crystals as we scaled the cells. Such steps turned up with Be, Na, Mg, K, Ca, Cr, Mn, Fe, Co, Ni, Rb, Sr, Tc, Ru, Pd, In, Sn, Cs, Ba, Eu, Re, Os, Tl and Pb, though seldom with some of them. Smaller ones, of up to about 7 meV per atom, also turned up with some of the other elements, most often Mo and W.", "caveats": ["Holding 4f in the core leaves false steps in formation energy. Beyond La's own error against measurement, our sesquioxides in plain r²SCAN are bound too weakly by 0.4 eV for each Pr, 0.25 for Nd and 0.1 for Sm, and too strongly by up to 0.1 for Tb to Er and 0.2 for Tm.", "The steps are smaller in alloys. The energy above competing phases mostly cancels these steps. A frozen 4f shell overstates the lanthanides' contraction. In our r²SCAN tests against measured cells, insulators' volumes were typically 2% too large with Pr or Nd and 1 to 2% too small with Dy to Tm, against 0.5% too large with Y, La or Lu.", "Our PAW files hold the 4f electrons of Tb in the core, as those of a trivalent ion, so its 4f moments and levels are left out unless a method treats that shell by name."]}, "notes": ["Tb is calculated as trivalent, with its 4f electrons held in the core, so their moment and levels are left out. Its PAW file is pslibrary's, regenerated by Quantum ESPRESSO 7.5's atomic code with an added f projector that was set by agreement with VASP.", "Holding 4f in the core leaves false steps in formation energy. Beyond La's own error against measurement, our sesquioxides in plain r²SCAN are bound too weakly by 0.4 eV for each Pr, 0.25 for Nd and 0.1 for Sm, and too strongly by up to 0.1 for Tb to Er and 0.2 for Tm. Gd's and Lu's, with 4f in the valence, are 0.15 and 0.2 too weak on that scale. The steps are smaller in alloys. The energy above competing phases mostly cancels these steps. A frozen 4f shell overstates the lanthanides' contraction. In our r²SCAN tests against measured cells, insulators' volumes were typically 2% too large with Pr or Nd and 1 to 2% too small with Dy to Tm, against 0.5% too large with Y, La or Lu.", "The dispersion term of r²SCAN+D4 can change abruptly with an atom's number of neighbours. As we scaled measured crystals' cells, this put steps of up to 39 meV per atom in the energies of some with Fe. We didn't check this crystal or its elements' references for such a step. One could make its cell and energy wrong."], "structure": {"cell": {"a": 5.599, "b": 7.592, "c": 5.27}, "sites": [["Tb", "4c", 0.0695, 0.25, 0.4811], ["Fe", "4a", 0, 0, 0], ["O", "4c", 0.4635, 0.25, 0.6083], ["O", "8d", 0.1962, 0.5557, 0.6937]], "relaxed_in": "r²SCAN+D4", "starting_structure": "a measured one from the Crystallography Open Database", "before_relaxation": {"space_group": "Pnma", "cell": {"a": 5.602, "b": 7.635, "c": 5.326}, "sites": [["Tb", "4c", 0.066, 0.25, 0.4815], ["Fe", "4a", 0, 0, 0], ["O", "4c", 0.458, 0.25, 0.61], ["O", "8d", 0.194, 0.553, 0.692]]}}, "values": {"volume_Å3_per_atom": 11.2, "density_g_per_cm3": 7.79, "band_gap_eV": 1.63, "least_direct_gap_eV": 1.63, "magnetic_order_without_4f_moments": "antiferromagnetic", "net_spin_moment_without_4f_moments_μB_per_formula_unit": 0.0, "largest_atomic_spin_moment_without_4f_moments_μB": 3.79}, "measured": ["Measured at an unlisted temperature: a = 5.602 Å, b = 7.635 Å and c = 5.326 Å (Bertaut et al., Solid State Communications, 1967; COD 1008091). The relaxed volume is 1.7% smaller. In the measured cell, the relaxed fractional coordinates put every atom within 0.04 Å of its measured place."], "notes_on_the_results": {"notes": ["Relaxed TbFeO₃: space group Pnma, 20 atoms in the primitive cell, 11.20 Å³ per atom, 7.79 g/cm³", "Neighbours: Tb has 8 O at 2.24 to 2.67 Å [1 more O at 3.16 Å]. Fe has 6 O (2 at 1.99, 2 at 2.00 and 2 at 2.03 Å) [FeO₆ octahedron]. O1 has 2 Fe at 1.99 Å (145° apart) and 2 Tb at 2.24 and 2.31 Å. O2 has 2 Fe at 2.00 and 2.03 Å (145° apart) and 3 Tb (1 at 2.29, 1 at 2.49 and 1 at 2.67 Å). The shortest Tb–Fe distance is 3.07 Å, Tb–Tb 3.71 Å and Fe–Fe 3.80 Å.", "Formation energy: −2.879 eV per atom, from hcp Tb (space group P6_3/mmc), ferromagnetic bcc Fe (space group Im-3m) and O₂ molecules.", "Magnetism: antiferromagnetic, with no net moment. Spins are opposed in all of the Fe–Fe pairs at 3.80 Å and in all at 3.84 Å. The spins form alternating (110) layers, 2.3 Å apart. The pairs that O bridges at over 140° are Fe–O–Fe at 3.80 Å (145°) and 3.84 Å (145°), all opposed. The moments within atomic spheres, whose radii are about 0.4 of each atom's shortest bond and so grow with it, are Fe ±3.79 μB. Tb's 4f moment is left out, since its 4f electrons are held in the core.", "This is the lowest state found from 18 collinear starts. On the structure relaxed from parallel spins, rougher runs with fewer k-points give the states these energies in meV per Fe, by the share of Fe–Fe pairs that are opposed: this order (all at 3.81 Å, all at 3.86 Å and none at 5.29 Å), −278; half at 3.81 Å, all at 3.86 Å and none at 5.29 Å, −241; none at 3.81 Å, all at 3.86 Å and none at 5.29 Å, −200; all at 3.81 Å, half at 3.86 Å and none at 5.29 Å, −199; parallel, 0. With each relaxed and with the full k-points, this state lies 288 meV per Fe below parallel spins. The list leaves out further states, from −197 up.", "Band gap (r²SCAN+D4): 1.63 eV, direct, at the zone-boundary point k = (0, 0.5, 0.5). Here k is in the reciprocal axes of the conventional cell."]}, "run_times": {"this_calculation": ["The learned potential PET-OMat, first guess at the structure, which DFT may not use (20 atoms): 7 s on 4 vCPUs (AMD EPYC).", "Our DFT code, r²SCAN+D4 single point, 5 runs (20 atoms): from 16 s (72 k-points, light settings) to 40 s (72 k-points, spin-polarised, light settings) on 4 vCPUs, summing to 2.5 min.", "Our DFT code, r²SCAN+D4 single point, 19 runs (spin-polarised): from 8 s (20 atoms, 72 k-points, light settings) to 45 s (20 atoms, 180 k-points) on 16 vCPUs, summing to 5.5 min.", "Our DFT code, r²SCAN+D4 relaxation, 2 runs (20 atoms, spin-polarised): 30 s (36 k-points, 7 steps) and 67 s (90 k-points, 6 steps) on 16 vCPUs (AMD EPYC).", "Our DFT code, r²SCAN+D4 single point with band energies, 2 runs (20 atoms, 180 k-points, spin-polarised): 29 s (bands at 35 k-points) and 31 s (bands at 102 k-points) on 16 vCPUs (AMD EPYC).", "Together these used 2.3 vCPU-hours."]}}